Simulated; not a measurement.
{"formula": "Nb2RuAu", "space_group": "P4/mmm", "property": "optical response and colour of a metal", "method": {"name": "r²SCAN", "program": "dft", "known_error": "In our tests on 21 metals, its reflectance near 633 nm missed the measured one by 4 percentage points in the median, but by 19 to 28 in copper, TiN and AuAl₂, and in an earlier test by 38 in VN."}, "notes": ["The spectrum is that of independent particles, without local fields or spin–orbit coupling. The free electrons' damping isn't calculated, but taken as 0.1 eV. The transitions between bands are smeared by 0.1 eV, and their lifetimes, which would smooth peaks and dips, are left out.", "A reflectance is a flat surface's at normal incidence, and the colour is that of its mirror reflection in daylight. They and ε are means over polarisations. The film is free-standing and has that mean ε, and the sunlight is AM1.5G. The sphere is far smaller than the wavelength, and a value for a range is a mean over photon energy.", "r²SCAN puts the filled d bands of Au too high, so any transitions from them begin too low, in a true metal by some tenths of an eV.", "The lowest plasmon is taken as the first energy at which ε₁ rises through zero with an ε₂ under 2, or under 5 if that zero is sharp. The strongest peak of energy loss can lie far higher. Over 8 eV ε₁ often grazes zero, so the plasmon can be many eV wide, and another zero could have counted. Its energy hasn't been tested against measurement."], "values": {"unscreened_plasma_energy_of_free_electrons_eV": 5.74, "least_unscreened_plasma_energy_over_polarisations_eV": 4.11, "polarisation_of_plasmon_and_onset": "across c", "lowest_plasmon_eV": 12.07, "interband_onset_eV": null, "reflectance_percent": {"450 nm": 57, "550 nm": 62, "633 nm": 63, "650 nm": 63}, "permittivity_at_633_nm": {"ε1": -3.8, "ε2": 31}, "interband_ε2": {"0.5 eV": 70, "0.75 eV": 55, "1 eV": 52, "1.25 eV": 41, "1.5 eV": 32, "2 eV": 30, "3 eV": 19, "5 eV": 12}, "plasmonic_quality_−ε1/ε2_at_633_nm": 0.12, "colour_CIELAB": {"L*": 83, "a*": 0, "b*": 4, "C*": 4}, "sunlight_absorbed_by_an_opaque_piece_percent": 34, "daylight_through_a_10_nm_film_percent": 16, "width_of_hyperbolic_range_eV": 0.0, "absorption_of_a_small_sphere_in_water_um2_per_um3": {"400 to 700 nm": 11, "700 to 1350 nm": 3.4}, "mean_interband_ε2_from_800_to_2500_nm": 49}, "structure": {"cell": {"a": 2.913, "c": 7.842}, "sites": [["Nb", "2g", 0, 0, 0.2271], ["Ru", "1c", 0.5, 0.5, 0], ["Au", "1d", 0.5, 0.5, 0.5]], "relaxed_in": "r²SCAN", "starting_structure": "a calculated one from the Alexandria database"}, "ground_state": {"method": "r²SCAN", "program": "dft", "energy_above_hull_meV_per_atom": 69, "magnetic_order": "none"}, "notes_on_the_results": {"notes": ["The free electrons' plasma energy is 5.74 eV (6.4 across c and 4.1 along c). The plasmon is given for light polarised across c, where the crystal conducts best. With the transitions between bands, the lowest plasmon lies at 12.07 eV, where that polarisation's ε₁ rises through zero and ε₂, with the free electrons' part, is 1.5.", "For light polarised across c, the ε₂ of the transitions between bands is already over 1 at 0.3 eV, the lowest energy that is looked at, so no onset is given. A clear window, in which it stays under 1 just above the plasmon, is looked for only where the plasmon lies under 5 eV.", "At 633 nm, by axis, ε is −7.6 + 30i across c and 3.7 + 34i along c. Depending on the polarisation, it reflects 65% across c and 60% along c, a contrast of 4 points by the unrounded values.", "The absorption of a small sphere of it in water has no strong, clear peak between 0.5 and 5 eV, but rises to 43 μm² per μm³ by 5 eV. The sphere's plasmon needs ε₁ near −3.5 and a small ε₂.", "From 0.63 eV to 2.07 eV, ε₁ is negative for one polarisation and positive for another, and that is the widest of several such stretches. But to count as hyperbolic it has to be larger in size than ε₂ in both, and no such range is 0.05 eV wide. Within that stretch it comes nearest at 0.80 eV, where ε is −47 + 70i across c and 16 + 41i along c."]}, "run_times": {"this_property": ["r²SCAN single point with independent-particle optics (4 atoms, 864 k-points, 432-point k-mesh for the optics, 68 bands, k·p interpolation between the k-points): 42 s on 4 vCPUs (Intel Xeon)."]}}